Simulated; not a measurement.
{"molecule": "GeH3(SiMe3)", "what": "The cross section and rate for the ionisation of (trimethylsilyl)germane by electrons, with its polarisability, in the gas", "formula": "C3H12GeSi", "ligands": {"SiMe3": "trimethylsilyl"}, "about": "Each species is calculated as one molecule in vacuum, in its lowest form found. Molecules are chosen to fill series, and some have never been made.", "series": ["The ions of MH3(SiMe3), in the gas", "The ions of Ge(SiMe3)X3, in the gas", "The ions of GeH3X, in the gas"], "method": {"structure": "The lowest form found of the neutral, a singlet, from starts that the learned potential OrbMol-v2 proposed. It was relaxed in ωB97X-D3(BJ), in PySCF.", "cross_section": "The binary-encounter-Bethe (BEB) model of Kim and Rudd (Phys. Rev. A 50, 3954), a formula with no fitted constant, on the binding and kinetic energies of Hartree–Fock orbitals from PySCF 2.15.1. Those are in def2-TZVP. The level with the largest share (96%) of the orbital that ωB97X-D3(BJ)'s ion lacks is moved to ωB97M-V's vertical ionisation energy, as is any that lies above that, and the others keep Hartree–Fock's energies, which are often too deep. The rates depend strongly on those levels, so they're rougher than the peak. It's the total over all the ions that a collision gives, but leaves out excitation followed by autoionisation. Orbitals of like energies are listed together. Atoms beyond Ne have that basis uncontracted, and SBKJC core potentials, after Huo and Kim (Chem. Phys. Lett. 319, 576). Ionisation from those cores is left out.", "on_G₀W₀'s_levels": "The same sum, on ωB97X-D3(BJ)'s orbitals in that basis, with their binding energies from PySCF's G₀W₀ (density-fitted, by analytic continuation), and with no level moved. Each estimates a band of the photoelectron spectrum, without spin–orbit coupling, though beyond about 20 eV a real band often breaks up into satellites. Levels that DFT puts deeper than 40 eV only keep DFT's energies, and are marked so. A level's make-up is Löwdin's, in the free atoms' orbitals.", "dipole_and_polarisability": "ωB97M-V without its VV10 term, in PySCF, with all electrons in x2c-TZVPPall and diffuse functions. The polarisability is the electronic part alone, from the dipole in small static fields."}, "checks_against_measurements": ["On 13 measured peak cross sections of main-group molecules (etchants, CO2 and halides of Si, Ga, Ge and Sn), BEB on Hartree–Fock's levels is off by a mean of 1.54 Å² (20.6%), and it misses the limits that were set beforehand (20% in values, 50% in their differences, and 85% of those with the right sign). Its mean signed error is -9.8%, and its largest is 3.71 Å². Its differences between related molecules are 38% off, and 10 of the 11 that are clearly not zero have the right sign. On those 13, BEB on G₀W₀'s levels is off by 22.7%, and misses the limits too. On 7 more (alcohols, oxides of nitrogen and C2H2), which are too few to judge, the two are off by 12.5% and 20.6%, or 16.1% and 19.5% with a rough value for SiMe4.", "The rates, and the cross sections away from the peak, aren't checked.", "On 240 measured photoelectron bands up to 20 eV, of 50 small closed-shell molecules with no metal (matched in order), G₀W₀ is off by a mean of 0.24 eV (1.6%) and at most 1.0 eV, which passes the limit of 3% that was set beforehand. On 58 measured first bands of closed shells, many with heavy atoms, G₀W₀ is off by a mean of 0.15 eV (1.3%) and at most 0.5 eV, which passes the limit of 3% that was set beforehand. Radicals' aren't checked.", "On 16 measured polarisabilities (of hydrides, halides, three metallocenes and OsO4), ωB97M-V is off by a mean of 0.31 Å³ (3.6%), which passes the limit of 6% that was set beforehand, as do its trends. It had no case like this one, so this counts as unchecked."], "vertical_ionisation_energy_eV": {"ωB97M-V": 9.44, "PBE0-D3(BJ)": 9.27, "r²SCAN-D4": 9.19, "B2GP-PLYP-D3(BJ)": 9.42, "CCSD(T)": 9.55}, "Hartree–Fock_orbitals_[binding_eV,kinetic_eV,electrons]": [[10.1, 17.6, 2, "moved to the ionisation energy"], [11.8, 26.1, 4], [12.5, 15.9, 4], [14.5, 26.7, 2], [14.8, 25.5, 4], [15.4, 23.4, 6], [16.8, 18.6, 2], [20.0, 9.4, 2], [25.2, 33.0, 4], [26.4, 28.0, 2], [304.9, 435.9, 6]], "BEB_cross_section_Å²": {"10 eV": 0.117, "12 eV": 0.577, "15 eV": 2.32, "20 eV": 6.39, "30 eV": 12.0, "50 eV": 16.0, "70 eV": 16.5, "100 eV": 15.7, "200 eV": 12.0, "500 eV": 6.78, "1000 eV": 4.05}, "its_peak": {"eV": 66, "Å²": 16.6}, "BEB_rate_coefficient_for_Maxwellian_electrons_m³_per_s": {"kT = 2 eV": {"value": 4e-16, "with_the_methods'_highest_and_lowest_ionisation_energies": [3.8e-16, 4.4e-16]}, "kT = 3 eV": {"value": 3.4e-15, "with_the_methods'_highest_and_lowest_ionisation_energies": [3.3e-15, 3.6e-15]}, "kT = 5 eV": {"value": 2.3e-14, "with_the_methods'_highest_and_lowest_ionisation_energies": [2.2e-14, 2.3e-14]}, "kT = 10 eV": {"value": 1.2e-13, "with_the_methods'_highest_and_lowest_ionisation_energies": [1.2e-13, 1.2e-13]}}, "on_G₀W₀'s_levels": {"G₀W₀_levels_[binding_eV,kinetic_eV,electrons,make-up]": [[9.7, 18.1, 2, "38% Ge 4p, 24% Si 3p"], [11.1, 27.2, 4, "60% C 2p"], [11.9, 15.7, 4, "51% H 1s, 35% Ge 4p"], [13.7, 27.3, 2, "58% C 2p, 39% H 1s"], [14.0, 25.9, 4, "59% C 2p, 37% H 1s"], [14.6, 23.6, 6, "58% C 2p, 34% H 1s"], [15.5, 18.9, 2, "48% C 2p, 22% Si 3s"], [18.2, 9.7, 2, "49% Ge 4s, 32% H 1s"], [22.2, 33.9, 4, "52% C 2s, 37% H 1s"], [23.1, 27.9, 2, "48% C 2s, 32% H 1s"], [279.1, 435.5, 6, "99% C 1s", "DFT's"]], "BEB_cross_section_Å²": {"10 eV": 0.0598, "12 eV": 0.681, "15 eV": 2.9, "20 eV": 7.55, "30 eV": 13.7, "50 eV": 17.8, "70 eV": 18.2, "100 eV": 17.1, "200 eV": 12.9, "500 eV": 7.29, "1000 eV": 4.35}, "its_peak": {"eV": 64, "Å²": 18.2}, "BEB_rate_coefficient_for_Maxwellian_electrons_m³_per_s": {"kT = 2 eV": 4.6e-16, "kT = 3 eV": 4e-15, "kT = 5 eV": 2.6e-14, "kT = 10 eV": 1.4e-13}, "agreement": "Its first level, at 9.68 eV, is 3% above ωB97M-V's vertical ionisation energy. Its peak is 10% above that on Hartree–Fock's levels, and its rate at kT = 3 eV is 18% above theirs."}, "in_ωB97M-V": {"dipole_moment_D": 1.53, "mean_polarisability_Å³": 15.1}, "atoms_in_ωB97X-D3(BJ)_Å": "Ge 0.000 0.000 0.000; H -0.616 0.553 -1.301; H 1.397 0.638 0.140; H 0.217 -1.512 -0.214; C -3.039 -0.368 1.625; Si -1.367 0.440 1.884; C -1.573 2.295 2.067; C -0.544 -0.267 3.412; H -2.940 -1.458 1.505; H -3.698 -0.179 2.489; H -3.537 0.028 0.725; H -2.048 2.733 1.174; H -0.600 2.791 2.211; H -2.207 2.530 2.938; H -1.159 -0.076 4.307; H 0.446 0.189 3.578; H -0.404 -1.356 3.322", "run_times": ["ωB97X-D3(BJ) relaxations of a neutral species, with its vibrations, and its single points in four functionals and with spin–orbit coupling, and its ions at that structure, its Hartree–Fock orbitals and its dipole in small fields, in PySCF (17 atoms): 343 s on 8 vCPUs (AMD EPYC).", "ωB97X-D3(BJ) single points of a neutral and its cation, with the neutral's Hartree–Fock orbitals and G0W0 levels, in PySCF (17 atoms): 84 s on 4 vCPUs (Intel Xeon)."]}